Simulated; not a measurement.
{"formula": "Ni2Cu3Al3", "space_group": "P-1", "property": "orbital make-up of the electronic states", "method": {"name": "r²SCAN, with Löwdin's projections of the states", "program": "our DFT code", "known_error": "In our tests on 61 crystals, our DFT code and VASP agreed within 0.05 eV on a centre and 1 point on a share nine times in ten, but another choice of orbitals often changes a share by 10 to 60% of itself, and typically moves a centre by 0.1 eV, or by 0.3 for an early metal's d and 0.7 for a metal's p."}, "notes": ["Our DFT code projects the states on free atoms' orbitals, made orthogonal by Löwdin's method, and our own script averages over energy, so counts and shares are approximate.", "A shell's centre is the mean energy of the middle 80% of its filled states, over all its element's atoms, and its marks are the means around their 10% and 90% points. Its count includes its share of the bonds, so a formally empty shell has one too.", "Energies are from the Fermi level, and states are counted down to −12 eV, or −17 for Al 3p. A shell may have gaps between its marks, so its centre is a mean and needn't be a level. Weight in a distant band can pull a mark far out, and the centre too.", "Densities of states are of both spins, and are converged to about 5%, except beside narrow peaks and in dips. Those at the Fermi level are averaged over about 0.1 eV, so beside a steep edge they take in its tail.", "The rest of the states lies in shells that aren't named, such as most elements' outer s, or in no orbital, as between the atoms. Most metals' empty p shells aren't projected on, so their neighbours' counts and shares take in part of that weight."], "structure": {"cell": {"a": 5.018, "b": 6.38, "c": 6.569, "alpha": 79.26, "beta": 72.87, "gamma": 74.42}, "sites": [["Ni", "2i", 0.1416, 0.4364, 0.1941], ["Ni", "2i", 0.3571, 0.2974, 0.5748], ["Cu", "2i", 0.1064, 0.9556, 0.6836], ["Cu", "2i", 0.36, 0.5743, 0.8019], ["Cu", "2i", 0.3798, 0.7976, 0.0724], ["Al", "2i", 0.1146, 0.208, 0.9443], ["Al", "2i", 0.1493, 0.6678, 0.4516], ["Al", "2i", 0.3887, 0.0709, 0.3086]], "relaxed_in": "r²SCAN", "starting_structure": "a calculated one from the Alexandria database"}, "values": {"filled_shells": {"Ni 3d": {"electrons_per_atom": 9.0, "centre_eV": -2.12, "lower_mark_eV": -3.9, "upper_mark_eV": -0.9}, "Cu 3d": {"electrons_per_atom": 9.7, "centre_eV": -3.7, "lower_mark_eV": -5.0, "upper_mark_eV": -2.2}, "Al 3p": {"electrons_per_atom": 2.6, "centre_eV": -4.36, "lower_mark_eV": -8.2, "upper_mark_eV": -0.9}}, "states_at_the_fermi_level_per_eV_per_atom": 0.31, "mean_states_per_eV_per_atom_in_ranges_from_the_fermi_level": {"−1.5 to 0 eV": 0.58, "−0.3 to 0 eV": 0.35, "0 to 0.3 eV": 0.31, "0 to 1.5 eV": 0.24}, "shares_at_the_fermi_level_percent": {"Ni 3d": 35, "Al 3p": 32, "Cu 3d": 11, "the rest": 22}, "states_at_the_fermi_level_per_eV_per_atom_of_its_element": {"Ni 3d": 0.44, "Cu 3d": 0.09, "Al 3p": 0.27}}, "ground_state": {"method": "r²SCAN", "program": "our DFT code", "energy_above_hull_meV_per_atom": 73, "magnetic_order": "none"}, "notes_on_the_results": {"notes": ["Within 1.5 eV of the Fermi level the density of states, per eV and atom and averaged over about 0.1 eV, is highest (1.26) at the lower end of that range. Within 1.5 eV of the Fermi level it is lowest (0.16) at the upper end of that range."]}, "run_times": {"this_property": ["Our DFT code, r²SCAN single point with density of states (16 atoms, 288 k-points, 1,694-point k-mesh for the density of states): 2.8 min on 16 vCPUs (Intel Xeon)."]}}